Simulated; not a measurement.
{"formula": "TiSiTe3", "space_group": "R-3", "property": "magnetic ordering temperature, exchange couplings and magnons", "method": {"name": "r²SCAN linear response, with a classical Monte Carlo", "program": "The DFT code and UppASD 6.0.2"}, "notes": ["These values belong to the calculated collinear order, which may well not be the real one, and another order would have others.", "The spins are turned slightly, with all the electrons free to relax, and the energy is mapped on E = −Σ J e·e over pairs of unit vectors, so a positive J favours parallel spins.", "The model leaves out anisotropy, which can hold a collinear order against a small gain.", "The Curie–Weiss temperature is much rougher than an ordering temperature, and can have the wrong sign where couplings compete.", "A coupling's neighbours are the number of such pairs that an atom of its first site has, on average.", "With the same couplings, quantum spins S would have mean-field and Curie–Weiss temperatures (S + 1)/S times as large as these classical ones.", "The values leave out spin–orbit coupling.", "The remaining notes are on the crystal's structure and ground state.", "Without a U, the gap in r²SCAN+rVV10 of a compound with moments on an open d shell can be several times too narrow.", "r²SCAN+rVV10 can choose the wrong magnetic order, or give one to a crystal that really has none."], "caution": "Some of these results are doubtful; see the notes after them.", "structure": {"cell": {"a": 6.86, "c": 21.079}, "sites": [["Ti", "6c", 0, 0, 0.1662], ["Si", "6c", 0, 0, 0.4458], ["Te", "18f", 0.0011, 0.3542, 0.4147]], "relaxed_in": "r²SCAN+rVV10", "starting_structure": "a calculated one from the Alexandria database"}, "values": {"neel_temperature_K": null, "mean_field_temperature_K": null, "curie_weiss_temperature_K": 37, "model_keeps_the_order": false, "magnon_bandwidth_meV": null, "mean_spins_with_what_they_induce_μB": {"Ti": 0.88}, "chief_couplings": [{"pair": "Ti–Ti", "distance_Å": 3.96, "neighbours": 2, "spins": "parallel", "J_meV": 14.8}, {"pair": "Ti–Ti", "distance_Å": 3.96, "neighbours": 1, "spins": "opposed", "J_meV": 2.5}, {"pair": "Ti–Ti", "distance_Å": 6.86, "neighbours": 4, "spins": "opposed", "J_meV": -2.3}, {"pair": "Ti–Ti", "distance_Å": 6.86, "neighbours": 2, "spins": "parallel", "J_meV": -1.6}, {"pair": "Ti–Ti", "distance_Å": 7.01, "neighbours": 1, "spins": "opposed", "J_meV": 0.31}, {"pair": "Ti–Ti", "distance_Å": 7.92, "neighbours": 1, "spins": "opposed", "J_meV": -6.6}, {"pair": "Ti–Ti", "distance_Å": 7.92, "neighbours": 2, "spins": "opposed", "J_meV": -1.4}, {"pair": "Ti–Ti", "distance_Å": 10.48, "neighbours": 2, "spins": "opposed", "J_meV": -1.7}, {"pair": "Ti–Ti", "distance_Å": 10.48, "neighbours": 4, "spins": "parallel", "J_meV": 0.1}]}, "ground_state": {"method": "r²SCAN+rVV10", "program": "dft", "energy_above_hull_meV_per_atom": 31, "magnetic_order": "antiferromagnetic", "kind_of_order_is_decided_in_this_method": false}, "notes_on_the_results": {"notes": ["In this calculation it is an insulator, with a gap of 0.35 eV. That is judged on a k-mesh, between whose points so narrow a gap may close.", "All of one atom's couplings add up to: Ti +43.7 meV. In such a sum each counts as positive where it favours this order. The model fades them out between 7 and 14 Å, and each sum is of the faded ones, though the chief couplings are given whole. Pairs that the crystal's symmetry relates have different couplings in this order, which no Heisenberg model on a rigid lattice would give. One cause may be that the order strains the cell, so that the pairs' lengths differ from those listed by up to 0.13 Å. The couplings are therefore averaged, and then add up to: Ti +23.0 meV. In the model, parallel spins lie 6.7 meV per spin above this order, with the structure held.", "Cooled in UppASD, the model ends in another collinear order, 0.38 meV per spin below this order. That gain is 3.2% of the cooled state's energy. In that state the Ti–Ti pairs at 7.01 Å that are opposed in this order have a mean cosine of +1.00, and the Ti–Ti pairs at 8.07 Å that are opposed in this order have a mean cosine of +1.00. That is for the averaged couplings. With those that were calculated, a small turn lowers this order's energy.", "In a classical Monte Carlo (UppASD) the cooled state orders at 25 K, against 92 K in mean field. Since that state isn't the collinear order that was calculated, neither of its temperatures is given as a value. In one direction its order has next to no stiffness, since its layers or chains are hardly coupled or since couplings cancel, and a lone layer or chain of such spins never quite orders. So the Monte Carlo's figure is only an estimate: the temperature at which the order spreads across the finite sample that was simulated, or across one of its layers. Whether and where the real crystal orders would depend on its anisotropy and on quantum fluctuations, which are left out.", "The response is on a k-mesh of 60 points, with a smearing of 0.05 eV.", "The remaining notes are on the crystal's structure and ground state.", "The magnetic order is undecided, since the states that were compared may fill their orbitals differently.", "In its magnetic order, a distortion strains the crystal by up to 0.7% and shifts atoms by up to 0.06 Å, which is averaged out in the structure that is given."]}, "run_times": {"this_property": ["r²SCAN single point (20 atoms, 32 k-points, spin-polarised, light settings): 10 s on 16 vCPUs (AMD EPYC).", "r²SCAN single point with exchange couplings (20 atoms, 60 k-points, spin-polarised): 8.6 min on 16 vCPUs (Intel Xeon).", "UppASD, classical Heisenberg Monte Carlo temperature scan with the model's ground state (4 spins and 158 couplings per cell, supercells of some thousands of spins): 2.6 min on 2 vCPUs (AMD EPYC).", "Together these used 2.4 vCPU-hours."]}}